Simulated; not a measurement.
{"formula": "BiCu3S3", "space_group": "P2_12_12_1", "property": "point defect", "of": {"defect": "interstitial S"}, "method": {"name": "r²SCAN supercell at one k-point, searched from several starting structures in PBEsol, corrected for its size, and set against HSE06's band edges", "program": "VASP 6.6.1, with our DFT code for the band edges and the permittivity, and pydefect 0.10.1 for the correction"}, "notes": ["Charges from 0 to −2 were calculated, in a supercell of 56 atoms whose images lie 10.2 Å apart. There, at one mean-value k-point, away from Γ, VASP relaxed nine defect structures with PBEsol, and then, with r²SCAN, the best at each charge that the defect held. A relaxation stops, often at its first step in the second functional, once it is predicted to gain under 4 meV more in the first or 8 meV in the second, and that gain is counted. One that runs out of steps may have up to 50 meV left. The size correction (after Kumagai and Oba) uses a static permittivity of 12.9 to 15.9 by axis.", "Each charge's spin was chosen at a k-point that splits degenerate levels, and in PBEsol unless another came close there, so a higher one may be the true one. Only its likeliest places were calculated, so a lower one may have been missed. Only the nearest neighbours are listed, so longer bonds may be left out.", "The remaining notes are on the crystal's structure and ground state.", "r²SCAN puts Cu's and Ag's filled d levels too high, so such a compound's gap is typically 0.6 to 1.1 eV too narrow, and can close.", "With spin–orbit coupling a gap in r²SCAN is usually too narrow, so it needn't be nearer the real one than the gap without."], "caution": "Some of these results are doubtful; see the notes after them.", "values": {"host_band_gap_eV": 1.71, "stable_charges": [0, -1, -2], "further_charges_may_be_stable": true, "transition_levels": [{"charges": "0/-1", "above_valence_band_eV": null, "below_conduction_band_eV": null}, {"charges": "-1/-2", "above_valence_band_eV": null, "below_conduction_band_eV": null}], "formation_energy_with_fermi_level_at_valence_band_top_eV": {"0": 1.66, "-1": null, "-2": 4.28}, "formation_energy_with_fermi_level_in_mid_gap_eV": 1.66, "growth_for_these_energies": {"favours_the_defect": "most", "chemical_potentials_from_elements_at_0_K_eV": {"S": -0.67}, "in_equilibrium_with": ["the phases into which the crystal would decompose, in its place", "elemental Cu", "solid Cu₃S₂ (structure by analogy)"]}, "unpaired_electrons": {"0": 0, "-1": 1, "-2": 0}}, "structure": {"cell": {"a": 6.659, "b": 7.73, "c": 10.46}, "sites": [["Bi", "4a", 0.1232, 0.1961, 0.263], ["Cu", "4a", 0.0256, 0.5599, 0.5417], ["Cu", "4a", 0.0645, 0.1734, 0.5962], ["Cu", "4a", 0.1282, 0.3637, 0.9145], ["S", "4a", 0.0932, 0.8088, 0.4271], ["S", "4a", 0.1019, 0.8271, 0.0585], ["S", "4a", 0.118, 0.5514, 0.7491]], "relaxed_in": "r²SCAN", "starting_structure": "a measured one from the Crystallography Open Database"}, "ground_state": {"method": "r²SCAN", "program": "our DFT code", "energy_above_hull_meV_per_atom": 12, "magnetic_order": "none"}, "notes_on_the_results": {"notes": ["Aligned by the mean electrostatic potential, HSE06's valence-band top lies 0.70 eV below r²SCAN's, and its conduction-band bottom level with r²SCAN's, whose gap is 1.00 eV with the supercell's settings. These values leave out spin–orbit coupling, which narrows the ground state's gap by 0.38 eV. Unless it is said below, a deep level stays put while those edges move, so its depth changes by that edge's shift.", "It isn't clear whether one of its orbitals shifts with a band edge from r²SCAN to HSE06, which leaves its level (−1/−2) unsettled.", "At a charge of −2, it has 4 Cu at 2.36 to 2.45 Å and 2 Bi at 2.61 to 2.78 Å, and 3 S atoms have moved 0.8 Å away from it. At a charge of −1, with one unpaired electron and 64% of the atoms' spin on three S and five Cu, it has 4 Cu at 2.30 to 2.74 Å and 2 Bi at 2.59 to 2.83 Å, and 2 S atoms have moved 0.7 to 0.9 Å away from it. At a charge of 0, it has 1 S at 2.05 Å and 1 Cu at 2.38 Å, and one S atom has moved 0.8 Å away from it.", "These energies put the crystal 12 meV per atom above its competing phases of other formulas, which is within the functional's error, so it is taken as level with them, which narrows the chemical potentials' range or fixes them. From its element at 0 K, whatever else that would form, it costs 0.67 eV less.", "At a charge of −1 the defect can capture a hole from the valence-band top, which frees 1.29 eV. Its luminescence isn't settled, since its level (0/−1) turns on whether one of its orbitals moves with a band edge, which is in doubt, so these numbers are only for information. The atoms then move, by 22.9 amu^½ Å in mass-weighted distance, and give 0.45 eV to phonons, so the emission peaks at 0.84 eV. Of that relaxation, 0.03 eV is the correction for the cell's size, mostly for the ions' polarisation beyond it. The motion and its forces are only those within the cell. By the forces that set off that motion, the phonons' mean energy is 8 meV, and so the Huang–Rhys factor is 58. That makes the band 0.14 eV wide at half its height in the cold, and 0.36 eV at 300 K. The two states' parabolas cross 0.39 eV up, which is the classical barrier to capture without light. Any error in HSE06's gap passes into these energies.", "At a charge of 0 and −2 at least one starting structure didn't settle, or rearranged the whole cell, and is left out. No run was made at a positive charge, since the search stops where PBEsol shows no level of the defect's own for more holes, so such a state isn't ruled out.", "These numbers aren't settled, and are only for information. With the Fermi level at the valence-band top, the formation energy came out at 2.95 eV at a charge of −1. Counted from the valence-band top, the runs put the level (0/−1) at 1.29 eV and the level (−1/−2) at 1.34 eV.", "The remaining notes are on the crystal's structure and ground state.", "The ground state's band edges weren't searched for again with spin–orbit coupling, so its gap with that may be too wide."], "on_the_method": {"known_error": "This sort of defect wasn't checked systematically, but donors' levels deeper than 0.1 eV were 0.4 eV from measured ones on average, and anion vacancies' 0.6 eV; formation energies were 0.5 eV off for Schottky and Frenkel pairs, nearly all in halides, and a like calculation of neutral oxygen vacancies was 0.8 eV off."}}, "run_times": {"this_property": ["Our DFT code, r²SCAN single point (28 atoms, 24 k-points): 42 s on 4 vCPUs (AMD EPYC).", "Our DFT code, HSE06 single point with band energies (28 atoms, 36 k-points, bands at 4 k-points): 11 min on 32 vCPUs (Intel Xeon).", "Our DFT code, r²SCAN single point with band energies (28 atoms, 54 k-points, bands at 4 k-points): 18 s on 16 vCPUs (Intel Xeon).", "Our DFT code, r²SCAN DFPT Γ-point phonons, permittivity and Born charges with their ground state (28 atoms, 54 k-points, further k-points of its own for the field's response): 6.0 min on 16 vCPUs (AMD EPYC).", "pydefect, finite-size charge corrections, 7 runs: 2 to 3 s each on 4 vCPUs (AMD EPYC), summing to 16 s.", "Its runs, timed or not, include those on the perfect crystal, and any on an element, but not those behind its hull of competing phases."]}}